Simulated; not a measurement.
{"formula": "SnNS", "space_group": "P2_1/c", "property": "Mössbauer parameters", "of": {"nucleus": "119Sn"}, "method": {"name": "r²SCAN+rVV10", "program": "dft", "known_error": "In our tests its isomer shifts missed 27 measured ones by 0.12 mm/s on average, and its splittings were typically a quarter off, and too large for tin(II)."}, "notes": ["The parameters are for atoms at rest. Velocities are for the γ ray of 23.87 keV. The splitting has the sign of eQVzz, for the excited level's tabulated quadrupole moment Q of −132 mb (Stone, IAEA, INDC(NDS)-0833, 2021).", "The isomer shift is against CaSnO₃ or SnO₂, from the density at the nucleus by a straight line that is fitted to the measured shifts of 27 sites. How well it ranks similar crystals hasn't been tested.", "Spin–orbit coupling is left out, which can move the gradients at and beside Sn. In our tests it moved some heavy elements' by next to nothing, and Bi's in Bi₂Se₃ by over half.", "The remaining notes are on the crystal's structure and ground state.", "The gap in r²SCAN+rVV10 is typically 20 to 30% too narrow, by our tests."], "structure": {"cell": {"a": 9.331, "b": 4.037, "c": 8.149, "beta": 102.59}, "sites": [["Sn", "4e", 0.1607, 0.2479, 0.1648], ["N", "4e", 0.514, 0.0841, 0.0539], ["S", "4e", 0.1194, 0.7498, 0.4046]], "relaxed_in": "r²SCAN+rVV10", "starting_structure": "a calculated one from the Alexandria database"}, "values": {"sites": {"Sn": {"isomer_shift_mm_per_s": 3.47, "quadrupole_splitting_mm_per_s": 1.59, "Vzz_1e21_V_per_m2": -19.1, "asymmetry": 0.01, "Vzz_axis": "towards a neighbouring S"}}}, "ground_state": {"method": "r²SCAN+rVV10", "program": "dft", "energy_above_hull_meV_per_atom": 65, "magnetic_order": "none"}, "notes_on_the_results": {"notes": ["By Löwdin's projections, Sn's valence shell holds 1.84 s and 1.69 p electrons, of which the p orbital along the axis of Vzz holds 0.66 electrons, and the two across it 0.51 each on average. These counts move charge from anions to cations, so they compare only between sites with like neighbours, and to about 0.03 electron. In our tests an imbalance of under 0.2 electron followed the gradient poorly. In a few test crystals an s electron was worth about +3.6 mm/s of shift, and a p electron −0.4."]}, "run_times": {"this_property": ["r²SCAN+rVV10 single point with electric field gradients (12 atoms, 120 k-points): 8 s on 16 vCPUs (AMD EPYC).", "r²SCAN+rVV10 single point (12 atoms, 120 k-points): 11 s on 16 vCPUs (AMD EPYC).", "Together these used 5.1 vCPU-minutes."]}}